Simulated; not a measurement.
{"material": "amorphous Ta₂O₅ on InGaAs₂", "family": "amorphous insulators on silicon, germanium and other cubic channels", "design": {"channel": "InGaAs2", "host": "Ta", "guest": null, "share": 0.2, "nitrogen": 0}, "what": "one periodic stack of amorphous Ta₂O₅ and InGaAs₂(001), with two interfaces", "formula": "Ga24In24Ta38As40O107", "method": "A stack is periodic, with two abrupt interfaces on InGaAs₂(001), and has no native oxide, interlayer, hydrogen or fixed charge. Both of the channel's faces end in Ga and In. The insulator has just enough extra anions to take the electrons of the faces' cut bonds. The channel is an unstrained, ordered cell of eight atoms, and not a random alloy. The insulator was melted and quenched between the faces by the learned potential PET-MAD, with every mass set to 25 u, under restraints that keep the channel whole, its back bonds free of anions, the anions apart and the film unpolarised. Then r²SCAN relaxed it for up to about eight steps at one k-point, with the channel's inner planes held, and lined up the two sides by the potentials at their atoms. The insulator's edges are medians over 6 cells of the glass alone, which PET-MAD quenched and r²SCAN relaxed. They are from PBE0 with 1/ε∞ of exact exchange, in one snapshot of PET-MAD's zero-point and 300 K vibrations. The channel's edges are HSE06's at r²SCAN's lattice, with the valence edge raised as spin–orbit coupling raises r²SCAN's. The code is our DFT code, but for the channel's lattice and spin–orbit shift and the glass's ε∞, which are VASP's.", "check_against_measurements": {"summary": "This method failed its check, against internal photoemission from one group on 12 channels and photoemission from seven groups on silicon. Between channels, a change in the insulator's conduction edge over the channel's valence edge was 0.68 eV off (root mean square), where 0.5 was allowed and predicting no change gives 0.70. A change of insulator was 0.69 eV off for electrons, against 0.64, and 0.87 for holes, against 0.92. Without silica, both were about twice as far off as predicting no change. Against internal photoemission, the conduction edges of insulators other than silica lay 0.5 eV too low on silicon, on average, and 0.5 eV too high on germanium. Barriers for holes were 0.7 eV too high on average, and Al₂O₃'s and HfO₂'s on silicon 0.9 to 2.3 eV too high. Nine of the alloy channels weren't compared, SiGe among them. The channel's gap, which the barrier for electrons subtracts, is unchecked, as are the density, the permittivity and the bonds.", "properties": {}}, "caveats": ["The potential feels no long-range field, and it sets where the ions near the interface end up, and so the interface's dipole. Melting eight pairs again in r²SCAN moved their mean barriers by up to 0.7 eV, and the standard errors leave that out.", "A stack has a gap if r²SCAN gives it over 0.3 eV at its one k-point. The others are averaged in, and the mean is unsound if they are the majority.", "By our own rule, a cell is partly crystallised if its cations' strongest Bragg peak is over half a perfect crystal's. Glassy ones have 0.15 to 0.4 of it, and some lie between.", "The hybrid's gaps of these glasses can miss those of real films by about 2 eV either way. Silica's is 9.9 eV against a measured 8.9 (Afanas'ev and Stesmans, 2000)."], "this_stack": {"electron_barrier_ev": 1.896, "hole_barrier_ev": 3.262, "r2scan_gap_at_one_k_point_ev": 1.483}, "mean_of_all_stacks": {"electron_barrier_ev": 2.095, "hole_barrier_ev": 3.063, "percent_with_a_gap": 100.0}, "partly_crystallised": false, "strongest_bragg_peak_of_the_cations": 0.272, "mean_atom_of_the_channel_faces": {"bonds_to_insulator_anions": 2.5, "bonds_to_insulator_cations": 0.062, "bonds_along_the_face": 0.0, "share_with_under_four_bonds": 0.0}, "largest_force_left_ev_angstrom": 0.142, "quench_ps": 13.8, "structure_from_learned_potential": {"lattice_angstrom": [[11.782, 0.0, 0.0], [0.0, 11.782, 0.0], [0.0, 0.0, 32.9]], "sites_fractional": [["Ga", 0.9907, 0.9805, 0.4353], ["In", 0.3001, 0.2754, 0.4693], ["Ga", 0.0345, 0.5028, 0.4479], ["In", 0.2291, 0.7309, 0.4426], ["Ga", 0.5377, 0.0266, 0.4498], ["In", 0.7421, 0.2566, 0.4435], ["Ga", 0.4999, 0.5325, 0.4413], ["In", 0.7263, 0.7205, 0.448], ["As", 0.1391, 0.3623, 0.4081], ["As", 0.392, 0.1375, 0.4105], ["As", 0.1179, 0.869, 0.396], ["As", 0.3835, 0.6417, 0.395], ["As", 0.61, 0.3855, 0.4009], ["As", 0.896, 0.1425, 0.4026], ["As", 0.6265, 0.8795, 0.404], ["As", 0.8955, 0.6242, 0.4067], ["Ga", 0.013, 0.2628, 0.3585], ["In", 0.2619, 0.0117, 0.36], ["Ga", 0.9942, 0.7446, 0.3562], ["In", 0.2497, 0.4978, 0.3585], ["Ga", 0.5012, 0.2513, 0.3588], ["In", 0.7575, 0.0065, 0.3591], ["Ga", 0.5074, 0.7641, 0.3566], ["In", 0.7569, 0.5045, 0.3591], ["As", 0.1151, 0.125, 0.3133], ["As", 0.385, 0.375, 0.3133], ["As", 0.1151, 0.625, 0.3133], ["As", 0.385, 0.875, 0.3133], ["As", 0.6151, 0.125, 0.3133], ["As", 0.885, 0.375, 0.3133], ["As", 0.6151, 0.625, 0.3133], ["As", 0.885, 0.875, 0.3133], ["Ga", 0.0, 0.0, 0.2686], ["In", 0.25, 0.25, 0.2686], ["Ga", 0.0, 0.5, 0.2686], ["In", 0.25, 0.75, 0.2686], ["Ga", 0.5, 0.0, 0.2686], ["In", 0.75, 0.25, 0.2686], ["Ga", 0.5, 0.5, 0.2686], ["In", 0.75, 0.75, 0.2686], ["As", 0.1151, 0.375, 0.2238], ["As", 0.385, 0.125, 0.2238], ["As", 0.1151, 0.875, 0.2238], ["As", 0.385, 0.625, 0.2238], ["As", 0.6151, 0.375, 0.2238], ["As", 0.885, 0.125, 0.2238], ["As", 0.6151, 0.875, 0.2238], ["As", 0.885, 0.625, 0.2238], ["Ga", 0.0, 0.25, 0.1791], ["In", 0.25, 0.0, 0.1791], ["Ga", 0.0, 0.75, 0.1791], ["In", 0.25, 0.5, 0.1791], ["Ga", 0.5, 0.25, 0.1791], ["In", 0.75, 0.0, 0.1791], ["Ga", 0.5, 0.75, 0.1791], ["In", 0.75, 0.5, 0.1791], ["As", 0.1151, 0.125, 0.1343], ["As", 0.385, 0.375, 0.1343], ["As", 0.1151, 0.625, 0.1343], ["As", 0.385, 0.875, 0.1343], ["As", 0.6151, 0.125, 0.1343], ["As", 0.885, 0.375, 0.1343], ["As", 0.6151, 0.625, 0.1343], ["As", 0.885, 0.875, 0.1343], ["Ga", 0.9983, 0.9994, 0.0864], ["In", 0.2509, 0.2502, 0.0889], ["Ga", 0.998, 0.4979, 0.0889], ["In", 0.2421, 0.7554, 0.088], ["Ga", 0.5013, 0.0009, 0.0907], ["In", 0.7508, 0.2531, 0.0869], ["Ga", 0.4931, 0.5075, 0.0923], ["In", 0.7605, 0.7439, 0.0894], ["As", 0.1125, 0.3695, 0.0427], ["As", 0.3776, 0.1147, 0.0455], ["As", 0.1112, 0.8783, 0.0369], ["As", 0.3671, 0.6129, 0.0473], ["As", 0.6065, 0.3866, 0.048], ["As", 0.8866, 0.1241, 0.0375], ["As", 0.6225, 0.8761, 0.0487], ["As", 0.8899, 0.6181, 0.0427], ["Ga", 0.0307, 0.2267, 0.9935], ["In", 0.259, 0.9889, 0.9889], ["Ga", 0.0262, 0.7177, 0.9941], ["In", 0.2214, 0.4945, 0.9902], ["Ga", 0.4719, 0.2646, 0.0074], ["In", 0.7349, 0.0056, 0.9964], ["Ga", 0.4699, 0.7715, 0.0144], ["In", 0.7075, 0.5333, 0.9997], ["O", 0.956, 0.276, 0.9475], ["O", 0.6869, 0.6315, 0.8975], ["O", 0.9811, 0.9257, 0.7434], ["O", 0.996, 0.1708, 0.6219], ["O", 0.1415, 0.0773, 0.779], ["Ta", 0.8547, 0.435, 0.5358], ["O", 0.7346, 0.9001, 0.7921], ["Ta", 0.7192, 0.5666, 0.647], ["O", 0.517, 0.5068, 0.8901], ["O", 0.6055, 0.6114, 0.4676], ["Ta", 0.3587, 0.8743, 0.6973], ["O", 0.7878, 0.016, 0.6104], ["Ta", 0.1356, 0.67, 0.7149], ["O", 0.8727, 0.0475, 0.6913], ["O", 0.7602, 0.8457, 0.7033], ["O", 0.7158, 0.9723, 0.5214], ["O", 0.227, 0.0937, 0.8847], ["Ta", 0.406, 0.89, 0.6088], ["O", 0.0145, 0.4666, 0.8737], ["O", 0.8355, 0.4868, 0.9609], ["O", 0.1588, 0.1544, 0.9677], ["O", 0.0786, 0.4848, 0.9452], ["O", 0.3453, 0.1895, 0.8322], ["O", 0.2272, 0.9124, 0.825], ["Ta", 0.7871, 0.7632, 0.9318], ["O", 0.9239, 0.2451, 0.7415], ["Ta", 0.9904, 0.3997, 0.7367], ["Ta", 0.3308, 0.0292, 0.8409], ["Ta", 0.2249, 0.1043, 0.7316], ["Ta", 0.4663, 0.2951, 0.8356], ["O", 0.3563, 0.4531, 0.6227], ["O", 0.6256, 0.1436, 0.5609], ["O", 0.4178, 0.414, 0.8044], ["O", 0.2219, 0.9331, 0.7317], ["O", 0.4071, 0.2966, 0.8948], ["O", 0.4447, 0.2598, 0.5083], ["O", 0.2151, 0.1327, 0.5001], ["Ta", 0.2761, 0.716, 0.9295], ["Ta", 0.1658, 0.4878, 0.8861], ["O", 0.3767, 0.093, 0.9463], ["O", 0.6923, 0.5374, 0.8167], ["O", 0.4197, 0.7054, 0.9652], ["O", 0.8003, 0.9068, 0.9506], ["O", 0.9558, 0.4783, 0.5765], ["O", 0.5708, 0.4622, 0.6581], ["O", 0.6131, 0.0528, 0.9523], ["O", 0.0027, 0.3618, 0.6812], ["O", 0.3741, 0.4301, 0.7248], ["O", 0.6595, 0.8235, 0.5756], ["O", 0.2459, 0.878, 0.4875], ["Ta", 0.3848, 0.8318, 0.5167], ["Ta", 0.5199, 0.4005, 0.7094], ["O", 0.9894, 0.8865, 0.8211], ["Ta", 0.8488, 0.8162, 0.8186], ["Ta", 0.2788, 0.5252, 0.5115], ["Ta", 0.7782, 0.724, 0.5654], ["O", 0.174, 0.674, 0.9769], ["O", 0.0368, 0.9626, 0.4918], ["O", 0.941, 0.4476, 0.4891], ["O", 0.3427, 0.3341, 0.9756], ["Ta", 0.6457, 0.8652, 0.7431], ["O", 0.2897, 0.9325, 0.644], ["Ta", 0.5341, 0.663, 0.9233], ["Ta", 0.9376, 0.3448, 0.617], ["O", 0.6158, 0.4656, 0.7464], ["Ta", 0.9606, 0.0309, 0.5988], ["O", 0.8554, 0.4635, 0.7591], ["O", 0.7452, 0.5982, 0.701], ["O", 0.5342, 0.245, 0.7105], ["O", 0.1546, 0.5883, 0.4735], ["O", 0.5411, 0.2109, 0.7942], ["Ta", 0.494, 0.9688, 0.9354], ["O", 0.8052, 0.6839, 0.6215], ["O", 0.3164, 0.9485, 0.5539], ["O", 0.2554, 0.8691, 0.9349], ["O", 0.308, 0.5147, 0.932], ["O", 0.4185, 0.5268, 0.5479], ["O", 0.4902, 0.9203, 0.4902], ["O", 0.1231, 0.7584, 0.7642], ["Ta", 0.1146, 0.9085, 0.7824], ["O", 0.8151, 0.4545, 0.6337], ["Ta", 0.9373, 0.4212, 0.9267], ["Ta", 0.7372, 0.5747, 0.762], ["O", 0.1323, 0.3646, 0.7623], ["O", 0.5432, 0.5284, 0.9625], ["Ta", 0.6684, 0.9931, 0.5767], ["O", 0.3798, 0.0468, 0.7074], ["Ta", 0.4838, 0.1233, 0.7498], ["O", 0.8541, 0.6855, 0.788], ["O", 0.5212, 0.996, 0.6029], ["O", 0.5759, 0.829, 0.9214], ["Ta", 0.5919, 0.2544, 0.5238], ["Ta", 0.177, 0.9989, 0.5216], ["Ta", 0.9174, 0.8874, 0.6942], ["O", 0.7253, 0.3394, 0.5032], ["O", 0.8129, 0.7941, 0.8724], ["O", 0.9049, 0.0512, 0.5446], ["O", 0.4249, 0.7715, 0.5686], ["O", 0.4437, 0.9881, 0.8777], ["O", 0.2792, 0.7391, 0.6989], ["O", 0.6043, 0.6002, 0.6027], ["O", 0.4868, 0.8455, 0.7311], ["Ta", 0.6759, 0.4805, 0.8683], ["Ta", 0.2699, 0.4416, 0.7759], ["O", 0.9288, 0.7166, 0.9489], ["O", 0.1042, 0.0033, 0.5725], ["O", 0.7684, 0.5689, 0.5442], ["O", 0.1066, 0.3685, 0.6129], ["O", 0.4108, 0.0224, 0.7898], ["O", 0.111, 0.15, 0.6958], ["Ta", 0.4527, 0.4069, 0.9367], ["O", 0.8546, 0.9202, 0.4536], ["O", 0.3476, 0.6887, 0.4942], ["O", 0.9011, 0.8307, 0.5626], ["O", 0.9777, 0.9219, 0.6407], ["O", 0.6228, 0.147, 0.4745], ["O", 0.7913, 0.7647, 0.5056], ["O", 0.5515, 0.301, 0.9598], ["O", 0.8093, 0.419, 0.8862], ["O", 0.1617, 0.5849, 0.6582], ["O", 0.4336, 0.9115, 0.9862], ["O", 0.6083, 0.0267, 0.739], ["Ta", 0.8653, 0.921, 0.5111], ["O", 0.2174, 0.3836, 0.5116], ["O", 0.0351, 0.5499, 0.7257], ["O", 0.8374, 0.2578, 0.6551], ["O", 0.1889, 0.3284, 0.9033], ["O", 0.2236, 0.4694, 0.8323], ["O", 0.4656, 0.8157, 0.6535], ["O", 0.8592, 0.2957, 0.5692], ["Ta", 0.2009, 0.4941, 0.6156], ["Ta", 0.4973, 0.4843, 0.5931], ["O", 0.2385, 0.5781, 0.7556], ["O", 0.6439, 0.7111, 0.7604], ["O", 0.6121, 0.3347, 0.8575], ["O", 0.2051, 0.5677, 0.5653], ["O", 0.3793, 0.4646, 0.4688], ["O", 0.4061, 0.7019, 0.8914], ["O", 0.1749, 0.6521, 0.8905], ["Ta", 0.944, 0.1863, 0.6893], ["O", 0.6815, 0.6967, 0.9706], ["Ta", 0.2611, 0.1991, 0.9239], ["O", 0.015, 0.7566, 0.6921], ["O", 0.5759, 0.3657, 0.5697], ["O", 0.3262, 0.2151, 0.7497]]}, "structure_after_r2scan": {"lattice_angstrom": [[11.782, 0.0, 0.0], [0.0, 11.782, 0.0], [0.0, 0.0, 32.9]], "sites_fractional": [["Ga", 0.9891, 0.9765, 0.4358], ["In", 0.2972, 0.2646, 0.4686], ["Ga", 0.0316, 0.4951, 0.4488], ["In", 0.2254, 0.7214, 0.4433], ["Ga", 0.5371, 0.0157, 0.45], ["In", 0.7389, 0.2497, 0.4442], ["Ga", 0.4981, 0.5278, 0.443], ["In", 0.7259, 0.7122, 0.4487], ["As", 0.1371, 0.3563, 0.4085], ["As", 0.393, 0.131, 0.4107], ["As", 0.1168, 0.864, 0.3969], ["As", 0.3827, 0.638, 0.3961], ["As", 0.6083, 0.381, 0.4021], ["As", 0.8955, 0.1396, 0.4037], ["As", 0.6263, 0.8725, 0.4043], ["As", 0.8956, 0.6194, 0.4074], ["Ga", 0.0113, 0.261, 0.3582], ["In", 0.2599, 0.0085, 0.3604], ["Ga", 0.9924, 0.7424, 0.3563], ["In", 0.2477, 0.495, 0.359], ["Ga", 0.4995, 0.2489, 0.3588], ["In", 0.7557, 0.004, 0.3595], ["Ga", 0.5052, 0.7606, 0.3566], ["In", 0.7548, 0.5015, 0.3595], ["As", 0.1151, 0.125, 0.3133], ["As", 0.385, 0.375, 0.3133], ["As", 0.1151, 0.625, 0.3133], ["As", 0.385, 0.875, 0.3133], ["As", 0.6151, 0.125, 0.3133], ["As", 0.885, 0.375, 0.3133], ["As", 0.6151, 0.625, 0.3133], ["As", 0.885, 0.875, 0.3133], ["Ga", 0.0, 0.0, 0.2686], ["In", 0.25, 0.25, 0.2686], ["Ga", 0.0, 0.5, 0.2686], ["In", 0.25, 0.75, 0.2686], ["Ga", 0.5, 0.0, 0.2686], ["In", 0.75, 0.25, 0.2686], ["Ga", 0.5, 0.5, 0.2686], ["In", 0.75, 0.75, 0.2686], ["As", 0.1151, 0.375, 0.2238], ["As", 0.385, 0.125, 0.2238], ["As", 0.1151, 0.875, 0.2238], ["As", 0.385, 0.625, 0.2238], ["As", 0.6151, 0.375, 0.2238], ["As", 0.885, 0.125, 0.2238], ["As", 0.6151, 0.875, 0.2238], ["As", 0.885, 0.625, 0.2238], ["Ga", 0.0, 0.25, 0.1791], ["In", 0.25, 0.0, 0.1791], ["Ga", 0.0, 0.75, 0.1791], ["In", 0.25, 0.5, 0.1791], ["Ga", 0.5, 0.25, 0.1791], ["In", 0.75, 0.0, 0.1791], ["Ga", 0.5, 0.75, 0.1791], ["In", 0.75, 0.5, 0.1791], ["As", 0.1151, 0.125, 0.1343], ["As", 0.385, 0.375, 0.1343], ["As", 0.1151, 0.625, 0.1343], ["As", 0.385, 0.875, 0.1343], ["As", 0.6151, 0.125, 0.1343], ["As", 0.885, 0.375, 0.1343], ["As", 0.6151, 0.625, 0.1343], ["As", 0.885, 0.875, 0.1343], ["Ga", 0.9974, 0.997, 0.0855], ["In", 0.2505, 0.248, 0.088], ["Ga", 0.9975, 0.4949, 0.0887], ["In", 0.2424, 0.7553, 0.0882], ["Ga", 0.4988, 0.0009, 0.09], ["In", 0.7575, 0.2466, 0.0873], ["Ga", 0.4923, 0.5075, 0.0925], ["In", 0.7575, 0.7472, 0.0891], ["As", 0.1026, 0.3579, 0.0423], ["As", 0.3746, 0.1097, 0.0435], ["As", 0.1112, 0.8755, 0.0362], ["As", 0.3618, 0.6082, 0.0477], ["As", 0.6127, 0.384, 0.051], ["As", 0.8841, 0.1173, 0.0355], ["As", 0.6152, 0.8742, 0.047], ["As", 0.8865, 0.616, 0.0439], ["Ga", 0.035, 0.2112, 0.9891], ["In", 0.2509, 0.9877, 0.9849], ["Ga", 0.0209, 0.713, 0.9956], ["In", 0.214, 0.4847, 0.9924], ["Ga", 0.4757, 0.2677, 0.0138], ["In", 0.7235, 0.004, 0.9939], ["Ga", 0.4624, 0.7646, 0.0137], ["In", 0.7072, 0.5278, 0.0012], ["O", 0.9449, 0.2569, 0.9464], ["O", 0.6802, 0.6126, 0.8999], ["O", 0.972, 0.8988, 0.7415], ["O", 0.9865, 0.1455, 0.6242], ["O", 0.1288, 0.0443, 0.7873], ["Ta", 0.8516, 0.4198, 0.5363], ["O", 0.7165, 0.8757, 0.7925], ["Ta", 0.7111, 0.5478, 0.6475], ["O", 0.5073, 0.4927, 0.8925], ["O", 0.6036, 0.6068, 0.47], ["Ta", 0.3334, 0.8591, 0.6975], ["O", 0.7813, 0.9993, 0.6094], ["Ta", 0.118, 0.6336, 0.7136], ["O", 0.8516, 0.0206, 0.6924], ["O", 0.7441, 0.8216, 0.7043], ["O", 0.7129, 0.9577, 0.5215], ["O", 0.187, 0.046, 0.8797], ["Ta", 0.3983, 0.872, 0.61], ["O", 0.0006, 0.4573, 0.8743], ["O", 0.8336, 0.473, 0.9627], ["O", 0.1603, 0.1429, 0.961], ["O", 0.0744, 0.4591, 0.9443], ["O", 0.335, 0.1558, 0.8501], ["O", 0.2166, 0.8598, 0.8236], ["Ta", 0.7785, 0.7532, 0.9333], ["O", 0.8878, 0.2248, 0.7396], ["Ta", 0.9639, 0.3748, 0.7369], ["Ta", 0.3023, 0.9876, 0.8417], ["Ta", 0.2052, 0.0905, 0.7399], ["Ta", 0.4527, 0.2732, 0.8407], ["O", 0.3458, 0.4257, 0.6223], ["O", 0.606, 0.121, 0.5608], ["O", 0.3973, 0.3815, 0.8066], ["O", 0.2073, 0.9149, 0.7345], ["O", 0.3896, 0.2911, 0.8988], ["O", 0.4425, 0.249, 0.508], ["O", 0.2159, 0.1213, 0.5011], ["Ta", 0.2652, 0.6987, 0.9291], ["Ta", 0.1535, 0.4704, 0.8857], ["O", 0.3631, 0.0748, 0.9373], ["O", 0.6749, 0.5205, 0.8188], ["O", 0.4102, 0.6922, 0.9653], ["O", 0.7918, 0.8977, 0.9508], ["O", 0.9499, 0.4588, 0.5793], ["O", 0.5607, 0.4383, 0.6591], ["O", 0.6025, 0.0384, 0.9467], ["O", 0.9911, 0.3318, 0.6816], ["O", 0.3628, 0.4081, 0.725], ["O", 0.6614, 0.8039, 0.5745], ["O", 0.2448, 0.8678, 0.4881], ["Ta", 0.384, 0.8198, 0.5171], ["Ta", 0.5069, 0.3797, 0.7104], ["O", 0.9735, 0.8616, 0.8198], ["Ta", 0.831, 0.7951, 0.8194], ["Ta", 0.2753, 0.5134, 0.5119], ["Ta", 0.785, 0.7109, 0.5666], ["O", 0.1639, 0.659, 0.9767], ["O", 0.035, 0.9519, 0.4926], ["O", 0.9395, 0.4368, 0.4905], ["O", 0.3563, 0.3602, 0.99], ["Ta", 0.6293, 0.8398, 0.7433], ["O", 0.2836, 0.9273, 0.646], ["Ta", 0.525, 0.6487, 0.9239], ["Ta", 0.9289, 0.3227, 0.618], ["O", 0.5959, 0.4456, 0.7493], ["Ta", 0.9575, 0.0078, 0.5982], ["O", 0.8317, 0.4399, 0.7617], ["O", 0.728, 0.5759, 0.7025], ["O", 0.5173, 0.2232, 0.7163], ["O", 0.1501, 0.5802, 0.475], ["O", 0.5153, 0.1778, 0.8002], ["Ta", 0.4837, 0.9511, 0.9322], ["O", 0.7988, 0.6672, 0.6233], ["O", 0.3119, 0.9319, 0.5555], ["O", 0.243, 0.8507, 0.9345], ["O", 0.2937, 0.4955, 0.932], ["O", 0.4122, 0.5109, 0.5499], ["O", 0.488, 0.9114, 0.4911], ["O", 0.1064, 0.7254, 0.7626], ["Ta", 0.101, 0.8735, 0.7824], ["O", 0.8087, 0.4349, 0.6362], ["Ta", 0.9278, 0.4035, 0.927], ["Ta", 0.7183, 0.5532, 0.7636], ["O", 0.0932, 0.342, 0.7673], ["O", 0.5396, 0.5182, 0.9643], ["Ta", 0.6614, 0.9748, 0.5766], ["O", 0.3563, 0.0459, 0.7121], ["Ta", 0.4728, 0.0982, 0.7521], ["O", 0.832, 0.6634, 0.789], ["O", 0.5223, 0.9677, 0.6084], ["O", 0.5715, 0.8125, 0.9206], ["Ta", 0.5874, 0.2384, 0.5243], ["Ta", 0.1755, 0.9875, 0.5218], ["Ta", 0.9046, 0.86, 0.6932], ["O", 0.7217, 0.3276, 0.5051], ["O", 0.7988, 0.7788, 0.8734], ["O", 0.9022, 0.0404, 0.5448], ["O", 0.4259, 0.7591, 0.5687], ["O", 0.4217, 0.9434, 0.8742], ["O", 0.2553, 0.7245, 0.6995], ["O", 0.5946, 0.5801, 0.6051], ["O", 0.4693, 0.8379, 0.7288], ["Ta", 0.6639, 0.4649, 0.8709], ["Ta", 0.2478, 0.3978, 0.7758], ["O", 0.92, 0.7075, 0.9509], ["O", 0.1022, 0.9884, 0.5732], ["O", 0.7693, 0.5562, 0.5458], ["O", 0.0985, 0.3403, 0.613], ["O", 0.368, 0.016, 0.789], ["O", 0.0881, 0.124, 0.7043], ["Ta", 0.4445, 0.3959, 0.9415], ["O", 0.8533, 0.9138, 0.4539], ["O", 0.3431, 0.6766, 0.4957], ["O", 0.9039, 0.8238, 0.5647], ["O", 0.9705, 0.9015, 0.6419], ["O", 0.6227, 0.1363, 0.475], ["O", 0.8011, 0.7518, 0.5065], ["O", 0.5411, 0.2847, 0.9616], ["O", 0.7955, 0.3983, 0.888], ["O", 0.1525, 0.5572, 0.6582], ["O", 0.4259, 0.9026, 0.9834], ["O", 0.5963, 0.0069, 0.7445], ["Ta", 0.8635, 0.9102, 0.5109], ["O", 0.2144, 0.3715, 0.5112], ["O", 0.0023, 0.525, 0.7222], ["O", 0.822, 0.233, 0.6536], ["O", 0.1703, 0.3021, 0.8967], ["O", 0.206, 0.4434, 0.8306], ["O", 0.4387, 0.7852, 0.654], ["O", 0.8532, 0.2779, 0.5695], ["Ta", 0.1915, 0.4675, 0.6149], ["Ta", 0.4895, 0.4628, 0.5948], ["O", 0.21, 0.5319, 0.7504], ["O", 0.619, 0.6896, 0.7609], ["O", 0.5956, 0.3178, 0.8599], ["O", 0.1975, 0.5477, 0.5663], ["O", 0.3776, 0.4563, 0.4698], ["O", 0.3971, 0.6841, 0.8917], ["O", 0.1662, 0.6339, 0.8892], ["Ta", 0.922, 0.1591, 0.6895], ["O", 0.6755, 0.6885, 0.9726], ["Ta", 0.2501, 0.1705, 0.908], ["O", 0.9977, 0.7275, 0.6913], ["O", 0.5717, 0.3467, 0.5713], ["O", 0.2797, 0.2236, 0.7586]]}, "definitions": "The barrier for holes is the channel's valence edge less the insulator's, and that for electrons is the insulator's conduction edge less the channel's. By our own rule, the glass's valence edge passes over one filled level for every 20 anions, which in oxides usually puts it 0.2 to 0.7 eV under the highest, and with nitrogen can put it further. Its conduction edge passes over up to as many empty levels that are spread over fewer than ten atoms.", "run_times": ["r²SCAN and HSE06 on the channel's crystal in our DFT code (8 atoms): 279 s on 16 vCPUs (AMD EPYC).", "melt, quench and vibrations of the glass with PET-MAD, 6 runs (98 atoms): 900 to 1,981 s each on 4 vCPUs (AMD EPYC, Intel Xeon).", "r²SCAN relaxation of the glass in our DFT code, 6 runs (98 atoms): 135 to 507 s each on 16 vCPUs (AMD EPYC, Intel Xeon).", "levels of the glass in our DFT code, once with HSE06 and twice with dielectric-dependent PBE0, 6 runs (98 atoms): 205 to 414 s each on 16 vCPUs (AMD EPYC).", "melt and quench of the insulator on the channel with PET-MAD, 10 runs (233 atoms): 737 to 1,172 s each on 16 vCPUs (AMD EPYC, Intel Xeon).", "r²SCAN relaxation of the stack in our DFT code, 10 runs (233 atoms): 228 to 781 s each on 16 vCPUs (AMD EPYC, Intel Xeon)."]}